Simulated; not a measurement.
{"formula": "Cs2Ba3(P2O7)2", "space_group": "P2_12_12_1", "property": "relaxed structure and ground state", "method": {"name": "LAK", "program": "VASP 6.6.1", "in_general": "The crystal is relaxed with density functional theory in VASP, a plane-wave PAW code, using LAK, a meta-GGA functional, with spin. DFT starts from a learned potential's guess (PET-MAD or PET-OMat) where that lies near the starting structure, and from the starting structure too where the guess goes far. A few collinear magnetic orders are tried wherever a moment survives, and the relaxation keeps the starting symmetry unless such an order lowers it. All this is at 0 K, for perfectly ordered crystals, without zero-point energy, spin–orbit coupling, a Hubbard U or long-range dispersion forces. VASP gives the energies, forces and stresses, and our own optimiser moves the atoms and the cell, with the stress corrected for the finite cutoff."}, "values": {"volume_Å3_per_atom": 17.85, "density_g_per_cm3": 4.15, "formation_energy_eV_per_atom": -2.866, "band_gap_eV": 5.3, "least_direct_gap_eV": 5.3, "magnetic_order": "none"}, "structure": {"cell": {"a": 9.044, "b": 9.64, "c": 18.842}, "sites": [["Cs", "4a", 0.0819, 0.1933, 0.1275], ["Cs", "4a", 0.2317, 0.6659, 0.8291], ["Ba", "4a", 0.0651, 0.0294, 0.5085], ["Ba", "4a", 0.0839, 0.1457, 0.8852], ["Ba", "4a", 0.2495, 0.6659, 0.1635], ["P", "4a", 0.02, 0.8736, 0.011], ["P", "4a", 0.105, 0.9568, 0.7135], ["P", "4a", 0.1197, 0.9573, 0.2946], ["P", "4a", 0.2144, 0.5915, 0.4935], ["O", "4a", 0.0044, 0.4826, 0.7262], ["O", "4a", 0.0305, 0.3085, 0.5585], ["O", "4a", 0.0347, 0.4897, 0.2311], ["O", "4a", 0.0457, 0.7658, 0.0682], ["O", "4a", 0.0888, 0.8154, 0.6801], ["O", "4a", 0.1127, 0.0744, 0.6599], ["O", "4a", 0.1159, 0.7172, 0.5039], ["O", "4a", 0.1168, 0.4663, 0.4583], ["O", "4a", 0.1464, 0.9966, 0.3719], ["O", "4a", 0.1448, 0.9773, 0.0015], ["O", "4a", 0.1677, 0.3895, 0.9368], ["O", "4a", 0.1749, 0.8104, 0.2807], ["O", "4a", 0.2217, 0.4634, 0.0625], ["O", "4a", 0.2298, 0.0584, 0.2494]], "relaxed_in": "LAK", "starting_structure": "a measured one from the Crystallography Open Database", "before_relaxation": {"space_group": "P2_12_12_1", "cell": {"a": 9.017, "b": 9.606, "c": 18.689}, "sites": [["Cs", "4a", 0.0827, 0.1917, 0.1283], ["Cs", "4a", 0.2325, 0.6683, 0.8304], ["Ba", "4a", 0.0671, 0.0263, 0.5092], ["Ba", "4a", 0.0837, 0.147, 0.8845], ["Ba", "4a", 0.2485, 0.6662, 0.163], ["P", "4a", 0.0193, 0.8733, 0.0101], ["P", "4a", 0.1033, 0.9589, 0.7141], ["P", "4a", 0.1192, 0.9559, 0.2944], ["P", "4a", 0.2122, 0.5924, 0.4945], ["O", "4a", 0.0076, 0.4829, 0.7265], ["O", "4a", 0.0327, 0.3072, 0.5587], ["O", "4a", 0.0329, 0.4915, 0.2318], ["O", "4a", 0.0467, 0.7639, 0.0676], ["O", "4a", 0.0872, 0.817, 0.68], ["O", "4a", 0.1141, 0.0754, 0.6603], ["O", "4a", 0.1149, 0.7193, 0.5041], ["O", "4a", 0.1158, 0.4661, 0.4591], ["O", "4a", 0.1437, 0.9924, 0.3729], ["O", "4a", 0.1456, 0.9754, 0.0007], ["O", "4a", 0.1679, 0.3882, 0.9384], ["O", "4a", 0.1747, 0.8087, 0.2803], ["O", "4a", 0.225, 0.4612, 0.0643], ["O", "4a", 0.2344, 0.0559, 0.2519]]}}, "measured": ["The calculation began from the structure of COD 7037898 (Li et al., Dalton Transactions, 2016, doi:10.1039/c5dt05026j)."], "notes_on_the_results": {"notes": ["Relaxed Cs₂Ba₃(P₂O₇)₂: space group P2_12_12_1, 92 atoms in the primitive cell, 17.85 Å³ per atom, 4.15 g/cm³", "Neighbours: Cs1 has 11 O at 2.96 to 3.69 Å [1 more O at 3.83 Å]. Cs2 has 10 O at 3.07 to 3.53 Å [1 more O at 3.87 Å]. Ba1 has 8 O at 2.63 to 3.05 Å. Ba2 has 7 O at 2.57 to 2.97 Å [3 more O at 3.57 to 3.64 Å]. Ba3 has 7 O at 2.70 to 2.90 Å [distorted BaO₇ pentagonal bipyramid]. P1, P2, P3 and P4 have 4 O at 1.51 to 1.65 Å. O1, O2, O4, O6, O10, O11 and O13 have 1 P at 1.52 to 1.53 Å, 2 Ba at 2.63 to 2.99 Å and 1 Cs at 3.14 to 3.50 Å. O3 has 1 P at 1.51 Å, 1 Ba at 2.88 Å and 3 Cs (1 at 3.18, 1 at 3.47 and 1 at 3.49 Å). O5 has 1 P at 1.51 Å, 1 Ba at 2.57 Å and 2 Cs at 3.14 and 3.41 Å. O7 has 1 P at 1.52 Å, 2 Ba at 2.85 and 3.05 Å and 2 Cs at 3.06 and 3.69 Å. O8 and O14 have 2 P at 1.63 to 1.65 Å (132 to 136° apart) and 2 Cs at 2.96 to 3.26 Å. O9 has 1 P at 1.52 Å, 2 Ba at 2.69 and 2.81 Å and 2 Cs at 3.53 and 3.58 Å. O12 has 1 P at 1.52 Å, 2 Ba at 2.70 and 2.97 Å and 1 Cs at 3.11 Å. The shortest Ba–P distance is 3.33 Å and Cs–P 3.46 Å.", "Formation energy: −2.866 eV per atom, from bcc Cs (space group Im-3m), bcc Ba (space group Im-3m), black P (space group Cmce; measured enthalpies usually start from red P or else from white P, which lies higher) and O₂ molecules.", "Magnetism: no moments survive from a start with parallel spins.", "Band gap (LAK): 5.30 eV, direct, at Γ. The valence bands are as high at the zone-boundary point k = (0, 0, 0.5), to within 0.01 eV. Here k is in the reciprocal axes of the conventional cell."]}, "run_times": {"this_calculation": ["The learned potential PET-MAD, first guess at the structure, which DFT may not use (92 atoms): 31 s on 4 vCPUs (AMD EPYC).", "VASP, LAK single point, 2 runs (92 atoms): 42 min (4 k-points, spin-polarised, light settings) and 95 min (18 k-points) on 16 vCPUs (AMD EPYC).", "The learned potential PET-OMat, finite-difference Hessian to precondition DFT's relaxation (92 atoms): 41 s on 4 vCPUs (AMD EPYC).", "VASP, LAK relaxation (92 atoms, 4 k-points, 5 steps): 78 min on 16 vCPUs (AMD EPYC).", "VASP, LAK single point with band energies (92 atoms, 8 k-points, bands at 37 k-points): 3.3 h on 16 vCPUs (AMD EPYC).", "Together these used 111 vCPU-hours."]}}